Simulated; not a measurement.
{"series": "Au_ad in monolayer MoS₂", "what_changes": "the biaxial strain", "about": "These values are gathered from the members' own records, and the series may have further members that aren't given here. A pair of members is compared in the methods that have both. The methods disagree on it if two put it in opposite orders, each by more than any stated margin, and it's otherwise too close to tell if one is within that margin. Signs are counted likewise. A percentage is null where the mean size is within the margin. Agreement between methods doesn't show that they're right.", "quantities": [{"quantity": "the neutral defect's formation energy, with every element from its own phase, in eV", "methods_and_checks": ["Plane-wave DFT, of single defects or pairs in free-standing monolayers, in cells of 72 to 252 sites at Γ, with no spin–orbit coupling. Each charge's lowest shape and spin was searched for, and charged cells are corrected to a lone defect. HSE06, r²SCAN+rVV10 and rev-vdW-DF2 are relaxed on their own lattices. The screened hybrid, whose exact exchange follows the sheet's screening, is a single point on HSE06's structure. X_Y is X on a site of Y, v a vacancy, ad an adatom and i an interstitial. The levels missed their lab check, by about 15% of the gap against 12 that were measured on substrates, and ordered those no better than chance. HSE06's type of doping was right in 24 of 26 cases. No formation energy was checked against a measurement."], "members": [{"member": "-2%", "HSE06": 2.49, "r²SCAN+rVV10": 2.78, "rev-vdW-DF2": 2.48}, {"member": "0%", "HSE06": 2.47, "r²SCAN+rVV10": 2.78, "rev-vdW-DF2": 2.46}, {"member": "+2%", "HSE06": 2.46, "r²SCAN+rVV10": 2.76, "rev-vdW-DF2": 2.45}, {"member": "+4%", "HSE06": 2.44, "r²SCAN+rVV10": 2.74, "rev-vdW-DF2": 2.43}], "agreement": {"margin": 0.1, "all methods": {"on_each_member's_sign": {"agree": 4, "disagree": 0}, "on_each_pair's_order": {"agree": 0, "disagree": 0, "too_close_to_tell": 6}}, "r²SCAN+rVV10 against HSE06": {"on_each_member's_sign": {"agree": 4, "disagree": 0}, "on_each_pair's_order": {"agree": 0, "disagree": 0, "too_close_to_tell": 6}, "mean_difference": 0.3, "mean_absolute_difference_as_percent_of_the_mean_size": 12.2, "mean_absolute_difference_in_changes_between_members_as_percent_of_their_mean_size": null}, "rev-vdW-DF2 against HSE06": {"on_each_member's_sign": {"agree": 4, "disagree": 0}, "on_each_pair's_order": {"agree": 0, "disagree": 0, "too_close_to_tell": 6}, "mean_difference": -0.01, "mean_absolute_difference_as_percent_of_the_mean_size": 0.4, "mean_absolute_difference_in_changes_between_members_as_percent_of_their_mean_size": null}}}, {"quantity": "the (+1/0) level, in eV above the middle of each method's own gap", "methods_and_checks": ["Plane-wave DFT, of single defects or pairs in free-standing monolayers, in cells of 72 to 252 sites at Γ, with no spin–orbit coupling. Each charge's lowest shape and spin was searched for, and charged cells are corrected to a lone defect. HSE06, r²SCAN+rVV10 and rev-vdW-DF2 are relaxed on their own lattices. The screened hybrid, whose exact exchange follows the sheet's screening, is a single point on HSE06's structure. X_Y is X on a site of Y, v a vacancy, ad an adatom and i an interstitial. The levels missed their lab check, by about 15% of the gap against 12 that were measured on substrates, and ordered those no better than chance. HSE06's type of doping was right in 24 of 26 cases. No formation energy was checked against a measurement."], "members": [{"member": "-2%", "note": "HSE06's gap is 2.50 eV.", "HSE06": -0.62, "screened hybrid": -0.68, "r²SCAN+rVV10": -0.66, "rev-vdW-DF2": -0.68}, {"member": "0%", "note": "HSE06's gap is 2.22 eV.", "HSE06": -0.37, "screened hybrid": -0.45, "r²SCAN+rVV10": -0.46, "rev-vdW-DF2": -0.52}, {"member": "+2%", "note": "HSE06's gap is 1.75 eV.", "HSE06": -0.21, "screened hybrid": -0.32, "r²SCAN+rVV10": -0.34, "rev-vdW-DF2": -0.38}, {"member": "+4%", "note": "HSE06's gap is 1.29 eV.", "HSE06": -0.08, "screened hybrid": -0.2, "r²SCAN+rVV10": -0.22, "rev-vdW-DF2": -0.26}], "agreement": {"margin": 0.1, "all methods": {"on_each_member's_sign": {"agree": 3, "disagree": 0, "too_close_to_tell": 1}, "on_each_pair's_order": {"agree": 6, "disagree": 0}}, "screened hybrid against HSE06": {"on_each_member's_sign": {"agree": 3, "disagree": 0, "too_close_to_tell": 1}, "on_each_pair's_order": {"agree": 6, "disagree": 0}, "mean_difference": -0.0925, "mean_absolute_difference_as_percent_of_the_mean_size": 28.9, "mean_absolute_difference_in_changes_between_members_as_percent_of_their_mean_size": 11.8}, "r²SCAN+rVV10 against HSE06": {"on_each_member's_sign": {"agree": 3, "disagree": 0, "too_close_to_tell": 1}, "on_each_pair's_order": {"agree": 6, "disagree": 0}, "mean_difference": -0.1, "mean_absolute_difference_as_percent_of_the_mean_size": 31.3, "mean_absolute_difference_in_changes_between_members_as_percent_of_their_mean_size": 19.1}, "rev-vdW-DF2 against HSE06": {"on_each_member's_sign": {"agree": 3, "disagree": 0, "too_close_to_tell": 1}, "on_each_pair's_order": {"agree": 6, "disagree": 0}, "mean_difference": -0.14, "mean_absolute_difference_as_percent_of_the_mean_size": 43.8, "mean_absolute_difference_in_changes_between_members_as_percent_of_their_mean_size": 21.3}}}, {"quantity": "the (0/-1) level, in eV above the middle of each method's own gap", "methods_and_checks": ["Plane-wave DFT, of single defects or pairs in free-standing monolayers, in cells of 72 to 252 sites at Γ, with no spin–orbit coupling. Each charge's lowest shape and spin was searched for, and charged cells are corrected to a lone defect. HSE06, r²SCAN+rVV10 and rev-vdW-DF2 are relaxed on their own lattices. The screened hybrid, whose exact exchange follows the sheet's screening, is a single point on HSE06's structure. X_Y is X on a site of Y, v a vacancy, ad an adatom and i an interstitial. The levels missed their lab check, by about 15% of the gap against 12 that were measured on substrates, and ordered those no better than chance. HSE06's type of doping was right in 24 of 26 cases. No formation energy was checked against a measurement."], "members": [{"member": "-2%", "note": "HSE06's gap is 2.50 eV.", "HSE06": 0.97, "screened hybrid": 0.93, "r²SCAN+rVV10": 0.82, "rev-vdW-DF2": 0.64}, {"member": "0%", "note": "HSE06's gap is 2.22 eV.", "HSE06": 1.17, "screened hybrid": 1.1, "r²SCAN+rVV10": 0.97, "rev-vdW-DF2": 0.75}, {"member": "+2%", "note": "HSE06's gap is 1.75 eV. At the charge -1 the carrier is lower when spread over the cell in HSE06, where a higher state that holds it is counted.", "HSE06": 1.25, "screened hybrid": 1.14, "r²SCAN+rVV10": 1.0, "rev-vdW-DF2": 0.81}, {"member": "+4%", "note": "No such level was found in or near the gap."}], "agreement": {"margin": 0.1, "all methods": {"on_each_member's_sign": {"agree": 3, "disagree": 0}, "on_each_pair's_order": {"agree": 2, "disagree": 0, "too_close_to_tell": 1}}, "screened hybrid against HSE06": {"on_each_member's_sign": {"agree": 3, "disagree": 0}, "on_each_pair's_order": {"agree": 2, "disagree": 0, "too_close_to_tell": 1}, "mean_difference": -0.0733, "mean_absolute_difference_as_percent_of_the_mean_size": 6.5, "mean_absolute_difference_in_changes_between_members_as_percent_of_their_mean_size": 25.0}, "r²SCAN+rVV10 against HSE06": {"on_each_member's_sign": {"agree": 3, "disagree": 0}, "on_each_pair's_order": {"agree": 2, "disagree": 0, "too_close_to_tell": 1}, "mean_difference": -0.2, "mean_absolute_difference_as_percent_of_the_mean_size": 17.7, "mean_absolute_difference_in_changes_between_members_as_percent_of_their_mean_size": 35.7}, "rev-vdW-DF2 against HSE06": {"on_each_member's_sign": {"agree": 3, "disagree": 0}, "on_each_pair's_order": {"agree": 2, "disagree": 0, "too_close_to_tell": 1}, "mean_difference": -0.397, "mean_absolute_difference_as_percent_of_the_mean_size": 35.1, "mean_absolute_difference_in_changes_between_members_as_percent_of_their_mean_size": 39.3}}}]}